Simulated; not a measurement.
{"formula": "SrSnO3", "space_group": "Pm-3m", "property": "Mössbauer parameters", "of": {"nucleus": "119Sn"}, "method": {"name": "r²SCAN", "program": "dft", "known_error": "In our tests its isomer shifts missed 27 measured ones by 0.12 mm/s on average, and its splittings were typically a quarter off, and too large for tin(II)."}, "notes": ["The parameters are for atoms at rest.", "The isomer shift is against CaSnO₃ or SnO₂, from the density at the nucleus by a straight line that is fitted to measured shifts. How well it ranks similar crystals hasn't been tested.", "The values leave out spin–orbit coupling.", "The remaining notes are on the crystal's structure and ground state.", "The gap of an oxide of Zn, Cd, In or tetravalent Sn in r²SCAN is often half the real one."], "structure": {"cell": {"a": 4.06}, "sites": [["Sr", "1a", 0, 0, 0], ["Sn", "1b", 0.5, 0.5, 0.5], ["O", "3c", 0, 0.5, 0.5]], "relaxed_in": "r²SCAN", "starting_structure": "a calculated one from the Materials Project"}, "values": {"sites": {"Sn": {"isomer_shift_mm_per_s": -0.08, "quadrupole_splitting_mm_per_s": 0}}}, "ground_state": {"method": "r²SCAN", "program": "dft", "energy_above_hull_meV_per_atom": 35, "magnetic_order": "none"}, "notes_on_the_results": {"notes": ["By Löwdin's projections, Sn's valence shell holds 0.71 s and 1.51 p electrons. These counts move charge from anions to cations, so they compare only between sites with like neighbours, and to about 0.03 electron. In a few test crystals an s electron was worth about +3.6 mm/s of shift, and a p electron −0.4.", "The remaining notes are on the crystal's structure and ground state.", "The crystal lies 35 meV per atom above another structure of this formula, a measured one (COD 9014162) in space group Pnma."]}, "run_times": {"this_property": ["r²SCAN single point with electric field gradients (5 atoms, 9×9×9 k-mesh): 5 s on 4 vCPUs (Intel Xeon).", "r²SCAN single point (5 atoms, 9×9×9 k-mesh): 2 s on 4 vCPUs (AMD EPYC).", "Together these used 28 vCPU-seconds."]}}